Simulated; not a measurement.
{"formula": "Sr3CaRe2N6", "space_group": "P-3m1", "property": "spin–orbit splittings at the band edges", "method": {"name": "r²SCAN with spin–orbit coupling", "program": "dft", "known_error": "In our tests on 11 semiconductors with no atom heavier than tellurium, r²SCAN's split-off energies were typically 5% under the measured ones (in Carrier and Wei, arXiv:cond-mat/0403409), while its gaps are usually too narrow, and its spin splittings have had only one test against measurement (Sakano et al., arXiv:1205.3005)."}, "notes": ["The bands, and so the gap, were made self-consistent with spin–orbit coupling, with no atom moved.", "The crystal has an inversion, which with time reversal keeps every level twofold, so no band's spins are split.", "The remaining notes are on the crystal's structure and ground state.", "The gap in r²SCAN is typically 20 to 30% too narrow, by our tests."], "values": {"r²SCAN_gap_without_the_coupling_eV": 2.1, "r²SCAN_gap_with_the_coupling_eV": 2.05, "valence_top_at": "A", "conduction_bottom_at": "A", "valence_spin_splitting_meV": 0, "valence_spin_splitting_coefficient_α_eV_Å": 0, "conduction_spin_splitting_meV": 0, "conduction_spin_splitting_coefficient_α_eV_Å": 0}, "structure": {"cell": {"a": 6.176, "c": 6.874}, "sites": [["Sr", "1a", 0, 0, 0], ["Sr", "2d", "1/3", "2/3", 0.2826], ["Ca", "1b", 0, 0, 0.5], ["Re", "2d", "1/3", "2/3", 0.7695], ["N", "6i", 0.1693, 0.8307, 0.7287]], "relaxed_in": "r²SCAN", "starting_structure": "a calculated one from the Alexandria database"}, "ground_state": {"method": "r²SCAN", "program": "dft", "energy_above_hull_meV_per_atom": 0, "magnetic_order": "none"}, "notes_on_the_results": {"notes": ["Without the coupling, neither edge is a threefold level that lies clear of the other bands, so no split-off energy is given."]}, "run_times": {"this_property": ["r²SCAN+SOC single point with band energies (12 atoms, 4×4×4 k-mesh, with a search for the band edges over many further k-points): 6 s on 16 vCPUs (AMD EPYC)."]}}